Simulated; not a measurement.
{"formula": "LaSnSb2", "space_group": "P4/nmm", "property": "relaxed structure and formation energy", "method": {"name": "r²SCAN+rVV10", "program": "dft"}, "notes": ["A learned potential took the relaxation's first steps, and DFT finished it. No distortion of lower symmetry was looked for, except any that an order of spins or orbitals brings, so the crystal may be unstable against one.", "The values with spin–orbit coupling rest on a further run, with no atom moved. All the others leave it out.", "The hull is built from a list of measured and predicted phases of these elements, in the same method. Most of those were relaxed by a learned potential and then loosely by DFT, which in a few left the potential's cell as it was.", "The states at the Fermi level are averaged over about 0.1 eV.", "A label such as Sb1 counts that element's sites, in the structure's order.", "The formation energy is relative to double hcp La, grey Sn and rhombohedral Sb.", "Our list of phases has no other structure of this formula, so none was compared."], "structure": {"origin_choice": 2, "cell": {"a": 4.442, "c": 11.901}, "sites": [["La", "2c", 0.25, 0.25, 0.2826], ["Sn", "2a", 0.75, 0.25, 0], ["Sb", "2b", 0.75, 0.25, 0.5], ["Sb", "2c", 0.25, 0.25, 0.7801]], "relaxed_in": "r²SCAN+rVV10", "before_relaxation": {"source": "a calculated one from the Alexandria database", "space_group": "P4/nmm", "origin_choice": 2, "cell": {"a": 4.529, "c": 11.478}, "sites": [["La", "2c", 0.25, 0.25, 0.277], ["Sn", "2a", 0.75, 0.25, 0], ["Sb", "2b", 0.75, 0.25, 0.5], ["Sb", "2c", 0.25, 0.25, 0.7706]]}}, "values": {"formation_energy_eV_per_atom": -0.667, "energy_above_hull_meV_per_atom": 115, "cohesive_energy_eV_per_atom": 3.99, "band_gap_eV": 0.0, "states_at_fermi_level_per_eV_per_atom": 0.54, "unenhanced_sommerfeld_coefficient_mJ_per_K2_per_mol_of_atoms": 1.28, "density_g_per_cm3": 7.09, "volume_Å3_per_atom": 29.36, "magnetic_order": "none", "formation_energy_with_spin_orbit_eV_per_atom": -0.671, "band_gap_with_spin_orbit_eV": 0.0, "states_at_fermi_level_with_spin_orbit_per_eV_per_atom": 0.52, "dimensions_of_bonding": 3, "is_polar": false, "nearest_neighbours_Å": {"Sb–Sb": 3.14, "Sn–Sn": 3.14, "La–Sb": 3.23}, "neighbours": {"La": "8 Sb (4 at 3.23 and 4 at 3.41 Å)", "Sn": "4 Sn at 3.14 Å and 4 Sb at 3.43 Å", "Sb1": "4 Sb at 3.14 Å and 4 La at 3.41 Å", "Sb2": "4 La at 3.23 Å and 4 Sn at 3.43 Å"}, "lowest_mixture_of_other_formulas": [{"formula": "LaSb2", "space_group": "Cmce", "share_of_atoms": 0.75, "formation_energy_eV_per_atom": -1.043, "structure_is_from": "the Materials Project"}, {"formula": "Sn", "share_of_atoms": 0.25}], "energy_above_that_mixture_meV_per_atom": 115}, "notes_on_the_results": {"notes": ["No lower state came from starting with parallel or opposed spins."], "on_the_method": {"known_error": "On compounds with a large volume per atom in our tests, it missed measured formation enthalpies by 0.06 eV per atom and volumes by 1.7% on average. Its competing phases and elements may have used any of our builds. Put on one zero, their energies agreed within 0.13 meV per atom in nine of ten, but about one magnetic run in fifty ended in another state."}}, "run_times": {"relaxation_and_ground_state": ["The learned potential PET-MAD, first guess at the structure, which DFT may not use (8 atoms): 12 s on 4 vCPUs (AMD EPYC).", "r²SCAN+rVV10 single point, 5 runs (8 atoms): from 11 s (128 k-points, light settings) to 22 s (128 k-points, spin-polarised, light settings) on 4 vCPUs (Intel Xeon), summing to 89 s.", "r²SCAN+rVV10 single point, 4 runs (16 atoms, 64 k-points, spin-polarised, light settings): 6 to 13 s each on 16 vCPUs, summing to 38 s.", "r²SCAN+rVV10 relaxation, 2 runs (8 atoms): 20 s (196 k-points, 7 steps) and 28 s (384 k-points, 6 steps) on 16 vCPUs (Intel Xeon).", "r²SCAN+rVV10 single point with band energies (8 atoms, 196 k-points, bands at 111 k-points): 5 s on 16 vCPUs (AMD EPYC).", "r²SCAN+rVV10 single point with density of states (8 atoms, 147 k-points, 1,176-point k-mesh for the density of states): 5 s on 16 vCPUs (AMD EPYC).", "r²SCAN+rVV10+SOC single point with density of states (8 atoms, 147 k-points, 1,176-point k-mesh for the density of states): 34 s on 16 vCPUs (Intel Xeon).", "Together these used 41 vCPU-minutes."]}}